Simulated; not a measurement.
{"formula": "Y2PdCu3Al4", "space_group": "P-4m2", "property": "electric field gradients and quadrupole couplings", "method": {"name": "r²SCAN", "program": "our DFT code", "known_error": "In our tests on 74 crystals, 83 quadrupole couplings of various elements lay typically 10% from the measured ones, and within 25% four times in five, though small ones can be far off."}, "notes": ["The gradients are for atoms at rest. Vzz is the tensor's principal value of largest size. A coupling is the size of eQVzz/h, for the isotope's tabulated quadrupole moment Q (Stone, IAEA, INDC(NDS)-0833, 2021). A site's number counts its element's sites in the structure's order.", "The gradient at Pd is what is left of large parts that cancel. In our repeats of gradients over 0.3 × 10²¹ V/m² that passed our other checks, our DFT code's and VASP's sizes differed by over a quarter at 3 of 36 sites of Pd and 12 of 55 of Pt.", "At Y, Pd, Al1, Al2 and Al3, a coarser mesh of k-points may change the gradient by up to a quarter, or by 0.04 × 10²¹ V/m² where it is small."], "caution": "Some of these results are doubtful; see the notes after them.", "structure": {"cell": {"a": 4.119, "c": 10.236}, "sites": [["Y", "2g", 0, 0.5, 0.2535], ["Pd", "1a", 0, 0, 0], ["Cu", "1b", 0.5, 0.5, 0], ["Cu", "2g", 0, 0.5, 0.6332], ["Al", "1c", 0.5, 0.5, 0.5], ["Al", "1d", 0, 0, 0.5], ["Al", "2g", 0, 0.5, 0.8676]], "relaxed_in": "r²SCAN", "starting_structure": "a calculated one from the Alexandria database"}, "values": {"sites": {"Y": {"Vzz_1e21_V_per_m2": 2.69, "asymmetry": 0.17}, "Pd": {"Vzz_1e21_V_per_m2": -3.33, "asymmetry": 0.0, "isotope": "105Pd", "quadrupole_coupling_size_MHz": 53.1, "highest_NQR_line_MHz": 15.9}, "Cu1": {"Vzz_1e21_V_per_m2": -0.4, "asymmetry": 0.0, "Vzz_axis": "along c", "isotope": "63Cu", "quadrupole_coupling_size_MHz": 2.13, "highest_NQR_line_MHz": 1.06}, "Cu2": {"Vzz_1e21_V_per_m2": 1.69, "asymmetry": 0.09, "Vzz_axis": "along c (towards a neighbouring Al)", "isotope": "63Cu", "quadrupole_coupling_size_MHz": 8.99, "highest_NQR_line_MHz": 4.5}, "Al1": {"Vzz_1e21_V_per_m2": -0.69, "asymmetry": 0.0, "isotope": "27Al", "quadrupole_coupling_size_MHz": 2.46, "highest_NQR_line_MHz": 0.737}, "Al2": {"Vzz_1e21_V_per_m2": -0.76, "asymmetry": 0.0, "isotope": "27Al", "quadrupole_coupling_size_MHz": 2.68, "highest_NQR_line_MHz": 0.805}, "Al3": {"Vzz_1e21_V_per_m2": 0.53, "asymmetry": 0.69, "isotope": "27Al", "quadrupole_coupling_size_MHz": 1.87, "highest_NQR_line_MHz": 0.522}}}, "ground_state": {"method": "r²SCAN", "program": "our DFT code", "energy_above_hull_meV_per_atom": 47, "magnetic_order": "none"}, "notes_on_the_results": {"notes": ["At Cu1, a coarser mesh of k-points changes the gradient by 12%.", "By Löwdin's projections, Cu1's d orbitals hold 9.71 electrons, and dxy + dx²−y² − (dxz + dyz)/2 − dz² is +0.01, with z along the axis of Vzz; Cu2's d orbitals hold 9.69 electrons, and dxy + dx²−y² − (dxz + dyz)/2 − dz² is 0.00, with z along the axis of Vzz. These counts move charge from anions to cations, so they compare only between sites with like neighbours, and to about 0.03 electron. A positive imbalance makes Vzz more positive, but uneven p orbitals, which aren't counted, often outweigh it."]}, "run_times": {"this_property": ["Our DFT code, r²SCAN single point with electric field gradients (10 atoms, 2,250 k-points): 35 s on 16 vCPUs (AMD EPYC).", "Our DFT code, r²SCAN single point with electric field gradients (10 atoms, 1,024 k-points): 45 s on 4 vCPUs (AMD EPYC).", "Our DFT code, r²SCAN single point (10 atoms, 486 k-points): 39 s on 4 vCPUs (AMD EPYC).", "Together these used 15 vCPU-minutes."]}}